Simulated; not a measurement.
{"formula": "Hf3TiSe8", "space_group": "R-3m", "property": "band gap under pressure", "method": {"name": "r²SCAN+rVV10, from cells of slightly less and more volume with the shape and atoms relaxed, at 0 K", "program": "dft", "known_error": "In our tests of r²SCAN on nine mostly stiff crystals without moments, the gap's dE/d ln V was on average 1.0 eV from the measured one and its dE/dP 7 meV per GPa, though a soft crystal's error per GPa can be many times that."}, "notes": ["Its molecules, chains or layers are only weakly bound to one another, so the modulus, and any slope per GPa, is rough.", "The remaining notes are on the crystal's structure and ground state.", "The ground state's two gaps alone don't show whether spin–orbit coupling has inverted the bands.", "With spin–orbit coupling a gap in r²SCAN+rVV10 is usually too narrow, unless the bands are inverted, so it needn't be nearer the real one than the gap without."], "caution": "Some of these results are doubtful; see the notes after them.", "values": {"gap_slope_with_pressure_meV_per_GPa": -96.2, "gap_slope_with_log_volume_eV": 2.64, "least_direct_gap_slope_with_log_volume_eV": 2.64, "hydrostatic_bulk_modulus_GPa": 27.4}, "structure": {"cell": {"a": 7.416, "c": 19.002}, "sites": [["Hf", "9d", 0.5, 0, 0.5], ["Ti", "3b", 0, 0, 0.5], ["Se", "6c", 0, 0, 0.2496], ["Se", "18h", 0.162, 0.838, 0.5809]], "relaxed_in": "r²SCAN+rVV10", "starting_structure": "a calculated one from the Alexandria database"}, "ground_state": {"method": "r²SCAN+rVV10", "program": "dft", "energy_above_hull_meV_per_atom": 21, "band_gap_eV": 0.29, "band_gap_with_spin_orbit_eV": 0.11, "magnetic_order": "none"}, "notes_on_the_results": {"notes": ["With 1% less and more volume (steps of 0.01 in ln V), and the shape and atoms relaxed, the pressure changes by +0.29 and −0.26 GPa, which is a bulk modulus of 27.4 GPa. Each 1% of volume changes a by 0.14% and c by 0.73%.", "The r²SCAN+rVV10 gap changes by −27 meV when squeezed and by +26 meV when stretched, so dE/d ln V is 2.64 eV and dE/dP is −96.2 meV per GPa.", "The gap stays direct, so the least direct gap has nearly the same slope.", "Spin–orbit coupling more than halves the gap in r²SCAN+rVV10, so these values, which leave it out, may be far off.", "The remaining notes are on the crystal's structure and ground state.", "In r²SCAN+rVV10, a gap as narrow as this crystal's is often half the real one, or less."]}, "run_times": {"this_property": ["r²SCAN+rVV10 relaxation in a fixed cell, 5 runs (12 atoms, 5×5×5 k-mesh): from 6 s (1 step) to 19 s (4 steps) on 16 vCPUs (Intel Xeon), summing to 60 s.", "r²SCAN+rVV10 single point with band energies, 3 runs (12 atoms, 108 k-points, bands at 60 k-points): 9 to 14 s each on 16 vCPUs (Intel Xeon), summing to 35 s.", "Together these used 25 vCPU-minutes."]}}